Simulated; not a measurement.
{"formula": "Ba2NbWN5", "space_group": "Cmc2_1", "property": "lattice thermal conductivity", "of": {"temperature_K": 600}, "method": {"name": "the phonons' Boltzmann equation with three-phonon, four-phonon and isotope scattering, and wave-like tunnelling between branches, on forces from r²SCAN", "program": "The DFT code, phono3py 4.13 and FourPhonon 1.3, with our own scripts for the force constants", "known_error": "In our test of r²SCAN near 300 K on 7 crystals with such strongly damped phonons, it was typically a factor of 1.4 from the measured value, and mostly too low."}, "notes": ["The crystal is taken as perfectly ordered, and any mixing of its elements on one kind of site, as in a solid solution, would usually lower the conductivity, and greatly if their masses differ widely.", "The conductivity is a mean over directions, for the perfect lattice as it is at 0 K, whether or not that survives to this temperature.", "The force constants were fitted to the forces in 78 randomly displaced supercells, with Born charges found by perturbation theory with r²SCAN.", "The strongest bonds set the cubic forces' share, which says little of a loosely held atom.", "The carriers' medians are weighted by the heat that each mode carries, and that of the free path needn't be the product of the other two. These medians follow whichever modes still carry the heat, so more scattering can raise them.", "The carriers' speed along a direction is only its part that way, and the figures that name no direction are of the mean.", "Branches are counted from the lowest at each wavevector.", "The phonons' mesh has 390 wavevectors, and a listed mode's share of the heat is that of all its equivalent wavevectors together. The modes nearest Γ also stand for the longer waves that the mesh misses, so their shares, and those of the lowest frequencies, depend on the mesh.", "Tunnelling between branches is in the conductivity, and is left out of the shares of the heat and of the medians.", "An element's sites are numbered in the order in which the structure lists them.", "Wavevectors q are in the reciprocal axes of the conventional cell.", "The values leave out spin–orbit coupling.", "The remaining notes are on the crystal's structure and ground state.", "The gap in r²SCAN is typically 20 to 30% too narrow, by our tests."], "caution": "Some of these results are doubtful; see the notes after them.", "values": {"conductivity_W_per_m_K": 1.9, "conductivity_by_axis_W_per_m_K": {"a": 3.4, "b": 1.0, "c": 1.2}, "isotopically_pure_conductivity_W_per_m_K": 1.9, "conductivity_in_100_nm_grains_W_per_m_K": 1.6, "conductivity_by_axis_within_one_100_nm_grain_W_per_m_K": {"a": 3.1, "b": 0.86, "c": 0.97}, "frequency_below_which_heat_is_carried_in_100_nm_grains_cm-1": {"50%": 68, "90%": 335}, "percent_of_heat_by_the_lowest_three_branches_in_100_nm_grains": 42, "lattice_thermal_diffusivity_mm2_per_s": 0.82, "isochoric_heat_capacity_MJ_per_m3_K": 2.27, "heat_carriers": {"median_free_path_nm": 7.1, "median_speed_km_per_s": 2.2, "median_lifetime_ps": 3.4, "percent_of_heat_capacity_that_carries_half_the_heat": 1.7}, "heat_carriers_along_the_best_direction": {"median_speed_km_per_s": 1.8, "median_lifetime_ps": 2.3, "percent_of_heat_capacity_that_carries_half_the_heat": 3.4}, "heat_carriers_along_the_worst_direction": {"median_speed_km_per_s": 1.9, "median_lifetime_ps": 9.4, "percent_of_heat_capacity_that_carries_half_the_heat": 0.15}, "frequency_below_which_heat_is_carried_cm-1": {"50%": 56, "90%": 275}, "percent_of_heat_by_frequency_cm-1": {"0 to 100": 70, "100 to 200": 19, "200 to 300": 1, "300 to 400": 1, "400 to 500": 1, "500 to 600": 1, "600 to 700": 1, "over 700": 4}, "percent_of_heat_by_branch": {"1": 20, "2": 14, "3": 16, "4": 4, "5": 5, "6": 2, "7 to 54": 40}, "modes_that_carry_the_most_heat": [{"branch": 3, "at": "q = (0, 1/3, 1/5)", "equivalent_wavevectors": 4, "frequency_cm-1": 41, "speed_km_per_s": 4.1, "lifetime_ps": 11, "percent_of_heat": 2.6}, {"branch": 3, "at": "q = (0, 0, 1/5)", "equivalent_wavevectors": 2, "frequency_cm-1": 24, "speed_km_per_s": 4.0, "lifetime_ps": 22, "percent_of_heat": 2.5}, {"branch": 3, "at": "q = (0, 1/3, 0)", "equivalent_wavevectors": 2, "frequency_cm-1": 28, "speed_km_per_s": 3.8, "lifetime_ps": 17, "percent_of_heat": 2.3}, {"branch": 2, "at": "q = (0, 0, 1/5)", "equivalent_wavevectors": 2, "frequency_cm-1": 16, "speed_km_per_s": 2.6, "lifetime_ps": 45, "percent_of_heat": 2.2}, {"branch": 1, "at": "q = (1/13, 1/3, 1/5)", "equivalent_wavevectors": 8, "frequency_cm-1": 23, "speed_km_per_s": 2.3, "lifetime_ps": 13, "percent_of_heat": 1.9}, {"branch": 3, "at": "q = (1/13, 0, 1/5)", "equivalent_wavevectors": 4, "frequency_cm-1": 46, "speed_km_per_s": 4.7, "lifetime_ps": 5.0, "percent_of_heat": 1.7}, {"branch": 1, "at": "q = (1/13, 0, 0)", "equivalent_wavevectors": 2, "frequency_cm-1": 18, "speed_km_per_s": 2.4, "lifetime_ps": 29, "percent_of_heat": 1.6}, {"branch": 1, "at": "q = (1/13, 0, 1/5)", "equivalent_wavevectors": 4, "frequency_cm-1": 25, "speed_km_per_s": 2.6, "lifetime_ps": 16, "percent_of_heat": 1.6}], "heat_capacity_weighted_anharmonic_linewidth_percent_of_frequency": 5.1, "cubic_forces_at_classical_thermal_displacements_percent_of_harmonic": 21, "four_phonon_percent_of_heat_carrying_phonons_scattering": 12, "tunnelling_percent_of_conductivity": 17}, "structure": {"cell": {"a": 3.374, "b": 15.657, "c": 11.48}, "sites": [["Ba", "4a", 0, 0.1148, 0], ["Ba", "4a", 0, 0.1362, 0.3577], ["Nb", "4a", 0, 0.2155, 0.6429], ["W", "4a", 0, 0.4423, 0.2332], ["N", "4a", 0, 0.0366, 0.6557], ["N", "4a", 0, 0.2919, 0.0411], ["N", "4a", 0, 0.328, 0.2787], ["N", "4a", 0, 0.329, 0.6733], ["N", "4a", 0, 0.498, 0.3684]], "relaxed_in": "r²SCAN", "starting_structure": "a calculated one from the Alexandria database"}, "ground_state": {"method": "r²SCAN", "program": "dft", "energy_above_hull_meV_per_atom": 32, "magnetic_order": "none"}, "notes_on_the_results": {"notes": ["The conductivity would be 14% higher without four-phonon scattering, and 4% lower in the relaxation-time approximation.", "Our own correction for the longest sound waves, which phono3py's mesh samples poorly, gives 10% of the conductivity.", "The grains' walls are taken to scatter every phonon. The conductivity in grains includes 0.32 W/(m K) of tunnelling, which was calculated again with the walls' scattering added to the modes' widths. The values by axis within one grain include tunnelling.", "Tunnelling isn't calculated again for the mean values without four-phonon scattering and with one isotope of each element, but is held at 0.32 W/(m K).", "By the fitted force constants, the lowest optical mode at Γ is 49 cm⁻¹, moving the atoms mostly along a, with 48% of its kinetic energy on Ba (30% on Ba2 and 17% on Ba1), 22% on Nb and 22% on W; and the lowest mode of the waves that double the cell, at q = (0, 0, 1/2), is 31 cm⁻¹, moving the atoms mostly along a, with 46% of its kinetic energy on Ba (23% on Ba1 and 23% on Ba2), 28% on W, 16% on Nb and 10% on N. Under 40 cm⁻¹ the fit can be off by tens of cm⁻¹, and can hide a weak instability. A mode can be low because its atoms are heavy, so these shares needn't show which atom is held most loosely.", "At 600 K its phonons are strongly damped. Heat then also shifts their frequencies, which is left out, and can change the value by a third or more.", "A separate calculation of its harmonic spectrum, by frozen waves, found no imaginary mode at its own wavevectors."]}, "run_times": {"this_property": ["Drawing of randomly displaced supercells: 2 s on 4 vCPUs (AMD EPYC).", "r²SCAN single point, 68 runs: from 8 s (72 atoms, 4 k-points) to 26 s (90 atoms, 2×2×2 k-mesh) on 16 vCPUs, summing to 14 min.", "r²SCAN single point, 14 runs: from 17 s (72 atoms, 2 k-points) to 34 s (54 atoms, 4 k-points) on 4 vCPUs, summing to 5.6 min.", "r²SCAN DFPT permittivity and Born charges with their ground state (18 atoms, 81 k-points, further k-points of its own for the field's response): 42 s on 16 vCPUs (Intel Xeon).", "phono3py and FourPhonon, phonon Boltzmann transport with three-phonon scattering and randomly sampled four-phonon processes, after a fit of force constants to given forces (18 atoms, 390 three-phonon q-points): 4.2 min on 16 vCPUs (AMD EPYC).", "Together these used 5.4 vCPU-hours."]}}